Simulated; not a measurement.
{"formula": "Ca2PdIn3", "space_group": "Pmm2", "property": "plasma frequency and Fermi velocity", "method": {"name": "r²SCAN", "program": "The DFT code and BoltzTraP2 26.3.1", "known_error": "In our tests on 28 metals, its plasma frequencies missed the measured ones by 13% in the median and were mostly too high, most of all in the magnets Fe and FeSn, at 1.7 and 2.6 times the measured."}, "notes": ["BoltzTraP2 interpolated the bands from 1560 irreducible k-points. The sums over the Fermi surface are at 300 K, without spin–orbit coupling. The plasma frequency is Drude's, unscreened. All electrons are taken to have one mean free path λ, which isn't calculated. Correlations that make electrons heavier are left out."], "values": {"plasma_frequency_eV": 5.09, "rms_fermi_velocity_1e5_m_per_s": 7.97, "resistivity_times_mean_free_path_1e-16_ohm_m2": 16.0, "lowest_plasma_frequency_eV": 3.82, "highest_plasma_frequency_eV": 6.56, "resistivity_times_mean_free_path_along_best_axis_1e-16_ohm_m2": 10.6, "resistivity_times_mean_free_path_along_worst_axis_1e-16_ohm_m2": 29.2}, "structure": {"cell": {"a": 3.715, "b": 4.774, "c": 8.521}, "sites": [["Ca", "1a", 0, 0, 0], ["Ca", "1b", 0, 0.5, 0.4549], ["Pd", "1c", 0.5, 0, 0.3051], ["In", "1c", 0.5, 0, 0.6249], ["In", "1d", 0.5, 0.5, 0.1501], ["In", "1d", 0.5, 0.5, 0.8093]], "relaxed_in": "r²SCAN", "starting_structure": "a calculated one from the Alexandria database"}, "ground_state": {"method": "r²SCAN", "program": "dft", "energy_above_hull_meV_per_atom": 74, "magnetic_order": "none"}, "notes_on_the_results": {"notes": ["The plasma frequency is 6.56 eV along a, 4.48 along b and 3.82 along c, with a root mean square of 5.09. On their own k-mesh, these sums have 0.39 states per eV and atom at the Fermi level.", "The resistivity times λ is 10.6 × 10⁻¹⁶ Ω m² along a, 16.9 along b and 29.2 along c, with a harmonic mean of 16.0."]}, "run_times": {"this_property": ["r²SCAN single point with band energies (6 atoms, 288 k-points, bands at 100 k-points): 24 s on 4 vCPUs (AMD EPYC).", "r²SCAN single point with band energies, 6 runs (6 atoms, 288 k-points): from 11 s (bands at 245 k-points) to 20 s (bands at 1,560 k-points) on 16 vCPUs, summing to 86 s.", "BoltzTraP2, band interpolation and Boltzmann transport, 4 runs (6 atoms, 5 bands): from 8 s (100 irreducible k-points) to 18 s (1,560 irreducible k-points) on 4 vCPUs (Intel Xeon), summing to 46 s.", "Together these used 28 vCPU-minutes."]}}